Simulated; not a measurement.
{"formula": "BaCaPd2As2", "space_group": "P-3m1", "property": "electric field gradients and quadrupole couplings", "method": {"name": "r²SCAN", "program": "dft", "known_error": "In our tests on 74 crystals, 83 quadrupole couplings of various elements lay typically 10% from the measured ones, and within 25% four times in five, though small ones can be far off."}, "notes": ["The gradients are for atoms at rest. Vzz is the tensor's principal value of largest size. A coupling is the size of eQVzz/h, for the isotope's tabulated quadrupole moment Q (Stone, IAEA, INDC(NDS)-0833, 2021)."], "caution": "Some of these results are doubtful; see the notes after them.", "values": {"sites": {"Ba": {"Vzz_1e21_V_per_m2": -7.97, "asymmetry": 0.0, "isotope": "137Ba", "quadrupole_coupling_size_MHz": 45.5, "highest_NQR_line_MHz": 22.8}, "Ca": {"Vzz_1e21_V_per_m2": -0.46, "asymmetry": 0.0, "isotope": "43Ca", "quadrupole_coupling_size_MHz": 0.453, "highest_NQR_line_MHz": 0.097}, "Pd": {"Vzz_1e21_V_per_m2": null}, "As": {"Vzz_1e21_V_per_m2": -9.43, "asymmetry": 0.0, "Vzz_axis": "along c", "isotope": "75As", "quadrupole_coupling_size_MHz": 70.9, "highest_NQR_line_MHz": 35.4}}}, "structure": {"cell": {"a": 4.294, "c": 8.896}, "sites": [["Ba", "1a", 0, 0, 0], ["Ca", "1b", 0, 0, 0.5], ["Pd", "2d", "1/3", "2/3", 0.2757], ["As", "2d", "1/3", "2/3", 0.7308]], "relaxed_in": "r²SCAN", "starting_structure": "a calculated one from the Alexandria database"}, "ground_state": {"method": "r²SCAN", "program": "dft", "energy_above_hull_meV_per_atom": 7, "magnetic_order": "none"}, "notes_on_the_results": {"notes": ["In 10²¹ V/m², Vzz comes out as +5.97 (asymmetry 0.00) at Pd. That isn't given as a value, since it's what is left of large parts that cancel, on which our codes have disagreed.", "By Löwdin's projections, As's p orbital along the axis of Vzz holds 1.42 electrons, and the two across it 1.24 each on average. These counts move charge from anions to cations, so they compare only between sites with like neighbours, and to about 0.03 electron. In our tests an imbalance of under 0.2 electron followed the gradient poorly.", "At Ba and Ca, a coarser mesh of k-points may change the gradient by up to a quarter, or by 0.04 × 10²¹ V/m² where it is small."]}, "run_times": {"this_property": ["r²SCAN single point with electric field gradients (6 atoms, 3,087 k-points): 12 s on 16 vCPUs (AMD EPYC).", "r²SCAN single point with electric field gradients (6 atoms, 1,575 k-points): 22 s on 4 vCPUs (AMD EPYC).", "r²SCAN single point (6 atoms, 882 k-points): 22 s on 4 vCPUs (AMD EPYC).", "Together these used 6.1 vCPU-minutes."]}}